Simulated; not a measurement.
{"formula": "GeIrTe", "space_group": "P2_1/c", "property": "refractive index and optical absorption", "method": {"name": "r²SCAN by independent particles, moved to HSE06's gap, without excitons, local fields, phonons or spin–orbit coupling", "program": "dft", "known_error": "In our tests on 54 crystals with direct gaps over 1.2 eV, it missed the refractive index measured below the gap by 3% on average, while Abbe numbers were about a quarter too high, and absorption near the edge was often only half the measured."}, "notes": ["If p, d or f levels of Ir and Te form a band edge, spin–orbit coupling mixes them, which can brighten a weak or forbidden transition, though not one that parity forbids, and can shrink the spread between polarisations.", "The onsets share the error of HSE06's gap. In our tests on nine compounds of Pd, Pt or Ir without moments, none an oxide, fluoride or chloride, HSE06 missed the measured gap by 0.3 eV on average, either way.", "Coordinates of k are in the reciprocal axes of the conventional cell."], "caution": "Some of these results are doubtful; see the notes after them.", "structure": {"cell": {"a": 6.438, "b": 6.381, "c": 6.502, "beta": 114.48}, "sites": [["Ge", "4e", 0.1467, 0.1492, 0.3328], ["Ir", "4e", 0.2194, 0.0087, 0.7076], ["Te", "4e", 0.3404, 0.6218, 0.6352]], "relaxed_in": "r²SCAN", "starting_structure": "a calculated one from the Alexandria database"}, "values": {"refractive_index_at_long_wavelengths": 4.04, "electronic_permittivity": 16.3, "refractive_index_at_589_nm": 4.96, "refractive_index_at_589_nm_by_polarisation": {"at 31° from c": 4.7, "at 56° from a": 4.81, "along b": 5.41}, "birefringence_at_long_wavelengths": 0.385, "birefringence_at_589_nm": 0.708, "abbe_number": null, "onset_of_direct_absorption_at_1_per_μm_eV": 1.66, "onset_above_band_gap_eV": 0.34, "onset_of_direct_absorption_at_10_per_μm_eV": 1.79, "direct_absorption_at_589_nm_per_μm": 28, "efficiency_of_an_ideal_solar_cell_0.5_μm_thick_by_direct_absorption_percent": 22.2}, "ground_state": {"method": "r²SCAN", "program": "dft", "energy_above_hull_meV_per_atom": 0, "magnetic_order": "none"}, "notes_on_the_results": {"notes": ["Every transition is moved up by 0.36 eV, which makes the least direct gap 1.63 eV, as in HSE06. The band gap in HSE06 is 1.32 eV, and without phonons nothing is absorbed between the two.", "The transition across r²SCAN's least direct gap, at a point near k = (0.44, 0.47, −0.56), is weak: its Kane energy 2|p|²/m is 0.48 eV, as a mean over polarisations. That is summed over the 2 transitions within about 0.03 eV of the lowest. The first transition at that point whose mean Kane energy is 1 eV or more lies 0.35 eV higher.", "Some polarisation reaches 1 per μm at 1.64 eV, and at 1.73 eV all of them do, a spread of 0.08 eV. The first polarisation lies along b and the last at 37° from a, 90° apart.", "Up to 9 eV, the mean ε₂, smoothed, has a peak of 23 at 4.2 eV.", "Light of 589 nm lies above the direct gap, so the index there is the real part of a complex one, which we haven't tested and which can change fast with the wavelength. The mean index doesn't rise from 656 nm to 486, where it is 5.06 and 4.53, so it has no Abbe number.", "Sunlight (AM1.5G) offers 35.5 mA/cm² above the band gap of 1.32 eV, of which a film 500 nm thick on a mirror, with no reflection at its front, absorbs 23.9 by direct transitions. With only the radiative loss of a perfect absorber with that gap, a film's efficiency would be 22.2%. With so indirect a gap a real film also absorbs with a phonon's help, as silicon does, and could be far more efficient.", "Spin–orbit coupling, which is left out, widens the least direct gap by 0.06 eV, and may move the onsets by as much.", "The remaining notes are on the crystal's structure and ground state.", "Learned potentials relaxed some other structures of this formula and put them higher, and DFT didn't calculate them, so one may still be lower.", "Without spin–orbit coupling, a narrow gap in r²SCAN of a compound of Sb, Te, Hg or Tl can be too wide as well as too narrow."]}, "run_times": {"this_property": ["HSE06 single point with band energies (12 atoms, 72 k-points, bands at 9 k-points): 52 s on 16 vCPUs (AMD EPYC).", "HSE06 single point (12 atoms, 72 k-points): 2.9 min on 16 vCPUs (AMD EPYC).", "r²SCAN single point with independent-particle optics, 2 runs (12 atoms, 150 k-points): 34 s (1 k-point for the optics, 38 empty bands) and 19 min (67 empty bands) on 4 vCPUs (AMD EPYC).", "Together these used 2.3 vCPU-hours."]}}